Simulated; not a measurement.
{"formula": "CaIn2Ga4", "space_group": "Cmcm", "property": "Bader charges", "method": {"name": "r²SCAN, with Bader's analysis of the density", "program": "our DFT code", "known_error": "In our tests on over 100 crystals, our DFT code's and VASP's mean charges of an element differed by 0.01 e in the median, and by about 0.3 e at most, in perchlorates, where our DFT code's match a calculation with all the electrons."}, "notes": ["Sites are numbered by element in the order of the structure's list, and are given only where an element's atoms differ by 0.05 e or more.", "A Bader charge is not an oxidation state: in a salt it's usually smaller, and in an alloy it also counts how the atoms share the space.", "Our own script averages the atoms' charges, and gives any maximum of the density on a bond between two like atoms of a non-metal or metalloid to those atoms.", "Electrons between the atoms, as in an electride, count as an atom's unless the density has a maximum there."], "structure": {"cell": {"a": 15.991, "b": 6.208, "c": 6.292}, "sites": [["Ca", "4c", 0, 0.2496, 0.25], ["In", "8e", 0.1768, 0, 0], ["Ga", "8e", 0.342, 0, 0], ["Ga", "8g", 0.0762, 0.7415, 0.25]], "relaxed_in": "r²SCAN", "starting_structure": "a calculated one from the Alexandria database"}, "values": {"mean_charges_e": {"Ca": 1.39, "In": 0.03, "Ga": -0.37}, "charges_of_unlike_sites_e": {"Ga1": -0.23, "Ga2": -0.5}, "mean_basin_volumes_Å3": {"Ca": 15.3, "In": 25.8, "Ga": 22.4}}, "ground_state": {"method": "r²SCAN", "program": "our DFT code", "energy_above_hull_meV_per_atom": 33, "magnetic_order": "none"}, "notes_on_the_results": {"notes": ["The remaining notes are on the crystal's structure and ground state.", "The crystal's relaxation began in space group C2/c with 14 atoms in the primitive cell, and ended within 0.03 Å of the higher symmetry of space group Cmcm."]}, "run_times": {"this_property": ["Our DFT code, r²SCAN single point with Bader charges (14 atoms, 288 k-points): 27 s on 16 vCPUs (AMD EPYC)."]}}